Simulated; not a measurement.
{"formula": "FeP", "space_group": "Pnma", "property": "surface energy and work function", "of": {"face": "(1 0 1)", "termination": "P, with P at 0.52 Å and 2 Fe at 0.67 Å beneath it as cut"}, "method": {"name": "r²SCAN on a slab", "program": "dft", "known_error": "In our r²SCAN tests on four faces of Fe and Ni, work functions were 0.25 to 1.0 eV too low, and Fe's mean surface energy matched measurement; other magnets' are untested."}, "notes": ["Those differ slightly, which adds to the error of any difference between the runs, and can by itself fail a check.", "The slab was started in the crystal's magnetic order, and no other was tried at the face.", "The surface stress is rough: in our test on one face of a metal, it went from 0.8 to 1.9 N/m with the mesh and the thickness.", "The moments are sizes, for each element's outermost atoms, however deep those lie. Each is within a sphere whose radius is about 0.4 of its atom's shortest bond, so a change in that bond at the face changes the value by that alone.", "The cut breaks 25.4 Fe–P (2.25 to 2.32 Å) and 8.5 Fe–Fe (2.64 Å) bonds per nm², besides 16.9 P–P (2.63 Å) contacts, for the two new faces together.", "The slab is bare and stoichiometric. A learned potential (PET-OMat) chose its cut and starting positions, from which r²SCAN relaxed it. A reconstruction may have been missed, and no other thickness was tried.", "The remaining notes are on the crystal's structure and ground state.", "r²SCAN can give a metal moments that are too large, or that the real one lacks, and can choose the wrong order."], "values": {"surface_energy_J_per_m2": 1.77, "work_function_eV": 5.08, "tensile_surface_stress_averaged_over_directions_N_per_m": 1.2, "outer_atoms_move_out_from_slab_middle_A": {"P": 0.0}, "moment_within_spheres_of_topmost_atoms_μB": {"Fe": {"least": 1.73, "greatest": 2.12}}, "their_moment_within_spheres_in_the_crystal_μB": {"Fe": 1.17}}, "structure": {"cell": {"a": 5.164, "b": 3.058, "c": 5.742}, "sites": [["Fe", "4c", 0.0002, 0.25, 0.2022], ["P", "4c", 0.1924, 0.25, 0.5681]], "relaxed_in": "r²SCAN", "starting_structure": "a calculated one from the Materials Project", "slab": {"atoms": 24, "thickness_A": 11.5, "surface_cell": {"a": 3.06, "b": 7.72, "gamma": 90.0}}}, "ground_state": {"method": "r²SCAN", "program": "dft", "energy_above_hull_meV_per_atom": 0, "magnetic_order": "antiferromagnetic"}, "run_times": {"this_property": ["The learned potential PET-OMat, first guess at the structure, which DFT may not use (8 atoms): 9 s on 4 vCPUs (AMD EPYC).", "The learned potential PET-OMat, screening and relaxations of candidate slabs, 3 runs (at most 96 atoms): from 29 s (1 face) to 3.1 min (13 faces) on 16 vCPUs, summing to 4.1 min.", "r²SCAN relaxation in a fixed cell, 3 runs (spin-polarised, cell with vacuum): from 47 s (16 atoms, 84 k-points, 6 steps) to 2.1 min (32 atoms, 42 k-points, 7 steps) on 16 vCPUs (AMD EPYC), summing to 4.2 min.", "r²SCAN single point, 4 runs (spin-polarised): from 33 s (8 atoms, 2,376 k-points) to 2.9 min (32 atoms, 99 k-points, cell with vacuum) on 16 vCPUs (AMD EPYC), summing to 5.9 min.", "r²SCAN single point (8 atoms, 2,142 k-points, spin-polarised): 1.7 min on 4 vCPUs (AMD EPYC 9R45).", "r²SCAN single point (8 atoms, 2,475 k-points, spin-polarised): 4.6 min on 4 vCPUs (AMD EPYC 9R45).", "Together these used 4.2 vCPU-hours.", "These runs were for 3 cuts of its faces together."]}}